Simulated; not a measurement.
{"property": "core-level binding energies and their shifts (XPS)", "surface": "bare Al(111)", "species": "What this step leaves on the surface.", "step": "Dissociative adsorption, on bare Al(111): SiHMe₃ dissociates at its bond to H", "equation": "SiHMe₃ → SiMe₃* + H*", "notation": "A star marks what is bound to the surface. Me is methyl.", "molecules": ["SiHMe₃, trimethylsilane"], "structure_from": "r²SCAN+rVV10 in our DFT code relaxed it, after a search with a learned potential. In that functional the step's energy is +0.08 eV, where a negative one is downhill. That doesn't show that the step occurs, and the product may have lower forms.", "series": ["Core levels after a step on several surfaces: SiHMe₃ dissociates at its bond to H, changing the surface", "Core levels after a step on bare Al(111): SiMe₃L dissociates at its bond to L, changing the ligand L", "Core levels after a step on bare Al(111): a precursor of Si dissociates at its bond to H, changing the rest of the precursor"], "slab": "The slab was cut from the bulk crystal, with 4 atomic layers. The lowest 2 are held at the bulk's places. Here its cell has 64 Al, Si, 10 H and 3 C in all, on 1.10 nm², which makes 0.91 of the added species per nm².", "definition": "A binding energy is the energy that takes one electron out of that atom's core shell, with the other electrons relaxed and the nuclei held, as in the main line of an X-ray photoelectron spectrum (XPS). It counts from the Fermi level. For a shift from a gas, the clean face's work function is added. A shift is this line less the other, so that a positive one is a higher binding energy. Its initial-state part is the change in the depth of the shell's Kohn–Sham level without a hole, and its final-state part is the rest, which is negative where the hole is better screened. Satellites, multiplets and vibrations are left out.", "method": "Plane-wave PAW DFT in VASP 6.6.1, in r²SCAN, RPBE and PBEsol, all on that one structure, with a cutoff of 450 eV, real-space projectors, Gaussian smearing of 0.15 eV, a Γ-centred 3×3 mesh, and the Coulomb kernel cut off across the vacuum. The PAW files are Al_GW, Si_GW, H and C. Each energy is the difference of two self-consistent total energies, with and without the hole (ΔSCF). The hole is spherical and has no spin, and the rest of the core is frozen. The runs have no spin. The electron goes to the Fermi level. Our own classical correction, for a charge and its mirror image with the calculated dipole, takes out the repulsion of the hole's periodic images. Charges are Bader's, from critic2, and count the hole's own. They're only a rough guide to a shift, since a hole makes its atom's basin swell, and the border between two atoms of one element moves easily. So a species' gain of Bader electrons overstates what the hole draws from the slab, most of all where its atom is bonded to the surface. A bond here is a distance within about 0.4 Å of the sum of two covalent radii. For H that is 0.3 Å, so a line's fragment may be named without an H that bridges to the surface.", "scale": "The calculation gives only differences, so each functional is made to match one measured line of each element, which no shift depends on: Si 2p3/2 at 107.1 eV in SiH4 gas (our estimate from the 107.3 eV that Ozaki et al., 2016 give for Si 2p, which we take for the doublet's centre); C 1s at 290.84 eV in CH4 gas (as given by Wang and Chong, 2025); Al 2p3/2 at 72.7 eV from the Fermi level in aluminium (as given by Preobrajenski et al., 2021).", "known_errors": "Our lab check was on faces of metals, clean and with atoms or small molecules. r²SCAN missed 19 measured shifts of the substrate's own top atoms by 0.07 eV on average, or 20% of their mean size (RPBE by 0.06 eV and PBEsol by 0.06 eV), and by 0.1 at most, and had the right sign in 15 of the 15 of 0.2 eV or more. It missed 34 binding energies by 0.20 eV on average, or 0.05% (RPBE by 0.26 eV and PBEsol by 0.27 eV), and by 0.7 at most. In a change of those from one species or surface to another it missed by 0.29 eV, or 23% of the changes' mean size. That met our own marks. It had no case like this one, with such a species on this sort of substrate, so these values' errors may be larger. On the molecules by which we chose the PAW files, r²SCAN's shifts differed on average from those of all-electron PySCF, whose whole core relaxes, by 0.18 eV for Si (7%; 6 molecules; 0.11 eV in the final-state part alone), 0.05 eV for C (1%; 10 molecules; 0.03 eV in the final-state part alone) and 0.15 eV for Al (6%; 6 molecules; 0.09 eV in the final-state part alone). In tests on Al, Cu or Ru, a line moved by 0.02 eV on average and 0.07 at most with the holes twice as far apart, at the same coverage (6 holes, in PBEsol); by 0.01 eV on average and 0.02 at most with a finer k-mesh (6 holes, in PBEsol); by 0.04 eV on average and 0.14 at most with a cutoff of 600 eV and exact projectors (6 holes, in r²SCAN). At the top of a tall species the holes' distance moved one by 0.11 eV. No thicker slab of a metal was tested. No shift of a surface species from a free molecule was checked against measurements, and such a one also has the error of the face's vacuum level. The lines are for this coverage, and include the field of the species in the other cells. In three PBEsol tests outside metals, a quarter of the coverage moved a line by 0.14 to 0.37 eV, or 14 to 27% of the species' change to the vacuum level. A line also depends on its structure: bonds 0.02 Å shorter moved one molecule's Hf 4f by 0.22 eV.", "substrate": {"about": "Its own lines are of a hole in a supercell of 64 atoms of the bulk crystal, at the slab's calculated lattice. The scales' crystals have lattices of their own, so even a pure metal's line can differ a little from the one that sets its scale.", "binding_energy_eV": {"Al 2p3/2": {"r²SCAN": 72.65, "RPBE": 72.64, "PBEsol": 72.64}}, "clean_face's_work_function_eV": {"r²SCAN": 4.07, "RPBE": 3.97, "PBEsol": 4.1}, "work_function_with_the_species_in_r²SCAN_eV": 3.96}, "lines": [{"line": "Si 2p3/2", "atom": "Si1", "which_is": "Si in C3H9Si, bonded to 3 C, and to Al of the surface", "atoms_like_it_with_itself": 1, "bond_lengths_ang": {"C": [1.88, 1.88, 1.88], "surface Al": [2.53]}, "height_over_the_clean_face's_outermost_heavy_atom_ang": 2.8, "binding_energy_eV": {"r²SCAN": 99.32, "RPBE": 99.37, "PBEsol": 99.45}, "shifts": [{"from": "free SiHMe3's Si bonded to H and 3 C", "eV": {"r²SCAN": -2.58, "RPBE": -2.58, "PBEsol": -2.44}, "initial-state_part_in_r²SCAN_eV": 0.24, "final-state_part_in_r²SCAN_eV": -2.82}], "in_r²SCAN": {"bader_charge_without_and_with_the_hole_e": [1.66, 0.99], "species'_gain_of_bader_electrons_with_the_hole": 0.6, "correction_for_the_hole's_images_already_included_eV": -0.06}}, {"line": "C 1s", "atom": "C2", "which_is": "C in C3H9Si, bonded to 3 H and Si", "atoms_like_it_with_itself": 3, "bond_lengths_ang": {"H": [1.09, 1.09, 1.1], "Si": [1.88]}, "height_over_the_clean_face's_outermost_heavy_atom_ang": 3.5, "binding_energy_eV": {"r²SCAN": 283.99, "RPBE": 284.02, "PBEsol": 284.03}, "shifts": [{"from": "free SiHMe3's C bonded to 3 H and Si", "eV": {"r²SCAN": -1.86, "RPBE": -1.92, "PBEsol": -1.85}, "initial-state_part_in_r²SCAN_eV": 0.16, "final-state_part_in_r²SCAN_eV": -2.02}], "in_r²SCAN": {"bader_charge_without_and_with_the_hole_e": [-0.75, -1.4], "species'_gain_of_bader_electrons_with_the_hole": 0.45, "correction_for_the_hole's_images_already_included_eV": -0.12}}, {"line": "Al 2p3/2", "atom": "Al3", "which_is": "surface Al bonded to 7 Al, and to Si of the species", "atoms_like_it_with_itself": 1, "bond_lengths_ang": {"Al": "2.79 to 3.00", "species Si": [2.53]}, "height_over_the_clean_face's_outermost_heavy_atom_ang": 0.3, "binding_energy_eV": {"r²SCAN": 72.57, "RPBE": 72.63, "PBEsol": 72.63}, "shifts": [{"from": "the substrate's own line", "eV": {"r²SCAN": -0.08, "RPBE": -0.01, "PBEsol": -0.01}, "initial-state_part_in_r²SCAN_eV": -0.09, "final-state_part_in_r²SCAN_eV": 0.01}], "in_r²SCAN": {"bader_charge_without_and_with_the_hole_e": [0.82, -0.78], "correction_for_the_hole's_images_already_included_eV": 0.0}}], "agreement_of_the_functionals": {"shifts_whose_sign_they_agree_on": 2, "shifts_whose_sign_they_disagree_on": 0, "other_shifts_within_0.1_eV_of_zero_in_one_or_more": 1, "their_mean_span": "0.09 eV, or 6% of the shifts' mean size"}, "clean_face's_top_atoms'_binding_energies_in_r²SCAN_eV": ["Al bonded to 9 Al, 0.0 Å deep: 72.58", "Al bonded to 12 Al, 2.3 Å deep: 72.63"], "structure": {"about": "In Å, with z along the outward normal. The atoms with lines are numbered, and the rest of the species and the slab's nearest atoms follow.", "cell_ang": [[11.281, 0.0, 0.0], [-5.641, 9.77, 0.0], [0.0, 0.0, 22.0]], "atoms": ["Si1 0.00 0.00 0.00", "C2 1.10 1.36 0.71", "Al3 -0.04 0.15 -2.53", "H 2.13 1.26 0.38", "H 1.09 1.30 1.81", "H 0.75 2.35 0.43", "C 0.66 -1.65 0.63", "H 1.69 -1.82 0.31", "H 0.05 -2.49 0.29", "H 0.64 -1.65 1.73", "C -1.73 0.24 0.70", "H -1.70 0.23 1.80", "H -2.17 1.19 0.39", "H -2.41 -0.56 0.38", "H -0.05 2.09 -2.00", "Al -1.47 -2.22 -2.86", "Al 1.39 -2.23 -2.88", "Al 2.78 0.26 -2.86", "Al -2.86 0.27 -2.86", "Al -0.04 -1.33 -5.12", "Al -1.52 2.75 -2.86", "Al 1.43 2.75 -2.86", "Al -1.42 1.07 -5.10", "Al 1.34 1.07 -5.10"]}, "run_times": ["the ground state of a slab in VASP, in PBEsol and then RPBE and then r²SCAN (78 atoms): 548 s on 16 vCPUs (AMD EPYC).", "a core hole of a slab in VASP, in PBEsol and then RPBE and then r²SCAN, 3 runs (78 atoms): 423 to 785 s each on 16 vCPUs (AMD EPYC, Intel Xeon)."]}